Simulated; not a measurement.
{"formula": "Zr3PdS", "space_group": "Cmcm", "property": "Bader charges", "method": {"name": "r²SCAN, with Bader's analysis of the density", "program": "our DFT code", "known_error": "In our tests on over 100 crystals, our DFT code's and VASP's mean charges of an element differed by 0.01 e in the median, and by about 0.3 e at most, in perchlorates, where our DFT code's match a calculation with all the electrons."}, "notes": ["Sites are numbered by element in the order of the structure's list, and are given only where an element's atoms differ by 0.05 e or more.", "A Bader charge is not an oxidation state: in a salt it's usually smaller, and in an alloy it also counts how the atoms share the space.", "Our own script averages the atoms' charges, and gives any maximum of the density on a bond between two like atoms of a non-metal or metalloid to those atoms.", "Electrons between the atoms, as in an electride, count as an atom's unless the density has a maximum there."], "structure": {"cell": {"a": 3.588, "b": 11.621, "c": 9.476}, "sites": [["Zr", "4c", 0, 0.0689, 0.25], ["Zr", "8f", 0, 0.3551, 0.066], ["Pd", "4c", 0, 0.7488, 0.25], ["S", "4a", 0, 0, 0]], "relaxed_in": "r²SCAN", "starting_structure": "a calculated one from the Open Quantum Materials Database"}, "values": {"mean_charges_e": {"Zr": 1.33, "Pd": -2.16, "S": -1.82}, "charges_of_unlike_sites_e": {"Zr1": 1.36, "Zr2": 1.31}, "mean_basin_volumes_Å3": {"Zr": 16.8, "Pd": 27.4, "S": 21.0}}, "ground_state": {"method": "r²SCAN", "program": "our DFT code", "energy_above_hull_meV_per_atom": 12, "magnetic_order": "none"}, "run_times": {"this_property": ["Our DFT code, r²SCAN single point with Bader charges (10 atoms, 450 k-points): 37 s on 4 vCPUs (AMD EPYC)."]}}